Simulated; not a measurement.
{"formula": "Zr5Mn4Fe", "space_group": "P4/mmm", "property": "Bader charges", "method": {"name": "r²SCAN, with Bader's analysis of the density", "program": "our DFT code", "known_error": "In our tests on over 100 crystals, our DFT code's and VASP's mean charges of an element differed by 0.01 e in the median, and by about 0.3 e at most, in perchlorates, where our DFT code's match a calculation with all the electrons."}, "notes": ["Sites are numbered by element in the order of the structure's list, and are given only where an element's atoms differ by 0.05 e or more.", "A Bader charge is not an oxidation state: in a salt it's usually smaller, and in an alloy it also counts how the atoms share the space.", "Our own script averages the atoms' charges, and gives any maximum of the density on a bond between two like atoms of a non-metal or metalloid to those atoms.", "Electrons between the atoms, as in an electride, count as an atom's unless the density has a maximum there.", "The remaining notes are on the crystal's structure and ground state.", "r²SCAN puts the magnetic metals Cr, Fe and Co too low in energy beside many of their compounds, so one that has been made can seem unstable, most of all where that element is among its competing phases.", "r²SCAN can give a metal moments that are too large, or that the real one lacks, and can choose the wrong order.", "r²SCAN's large moments on Mn made several metals' volumes over 5% too large in our tests."], "caution": "The crystal's structure or ground state is in some doubt; see the notes after the results.", "structure": {"cell": {"a": 3.216, "c": 17.958}, "sites": [["Zr", "1a", 0, 0, 0], ["Zr", "2g", 0, 0, 0.2067], ["Zr", "2g", 0, 0, 0.4122], ["Mn", "2h", 0.5, 0.5, 0.1031], ["Mn", "2h", 0.5, 0.5, 0.3101], ["Fe", "1d", 0.5, 0.5, 0.5]], "relaxed_in": "r²SCAN", "starting_structure": "a guess, made by putting other elements into a known structure and scaling its cell"}, "values": {"mean_charges_e": {"Zr": 0.96, "Mn": -0.88, "Fe": -1.29}, "charges_of_unlike_sites_e": {"Zr1": 0.88, "Zr2": 0.89, "Zr3": 1.07}, "mean_basin_volumes_Å3": {"Zr": 17.0, "Mn": 20.5, "Fe": 18.6}}, "ground_state": {"method": "r²SCAN", "program": "our DFT code", "energy_above_hull_meV_per_atom": 124, "magnetic_order": "ferrimagnetic", "kind_of_order_is_decided_in_this_method": false}, "notes_on_the_results": {"notes": ["The remaining notes are on the crystal's structure and ground state.", "The magnetic order is undecided, since the lowest states are too close to rank with confidence."]}, "run_times": {"this_property": ["Our DFT code, r²SCAN single point with Bader charges (10 atoms, 484 k-points, spin-polarised): 32 s on 16 vCPUs (AMD EPYC)."]}}